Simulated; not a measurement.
{"subject": "Diffusion of Br along the Σ11 (113)[1-10] symmetric tilt boundary of Ir (fcc)", "series": ["Solutes and the host's own atoms diffusing along the Σ11 (113)[1-10] symmetric tilt boundary of Ir (fcc), in which the moving element changes", "Diffusion of Br along grain boundaries of Ir (fcc), in which the boundary changes", "Diffusion of Br along the Σ11 (113)[1-10] symmetric tilt boundary of metals, in which the host changes"], "method": "Plane-wave PAW r²SCAN, at a cutoff of 570 eV, with no spin–orbit coupling, zero-point energy, tunnelling or entropy. The periodic cell has 154 sites and one defect, 9.0 Å from its images. Its size is fixed, as are the atoms at its second boundary, 12.9 Å away. The perfect crystal's cell has 108 sites, and meshes that are about as dense. A learned potential proposed the defect's forms and the hops between them, some of several atoms at once, within about 4.5 Å of the boundary. An optimiser of ours then relaxed on r²SCAN's forces the forms that might be lowest, and the forms and saddles of the lowest routes, aiming at 0.03 eV/Å, on 4 k-points and with a Gaussian smearing of 0.25 eV. Those runs had no spin. It passed by those of the host's hops that the potential, corrected by the case's DFT results, put about 0.3 eV or more under their route's top. Hops in which atoms pass from site to site in a ring round the cell were left out. Each relaxed hop was traced from end to end, in steps that move no atom by more than about 1 Å, so a short one may have no points but its ends and its top. No frequencies were calculated. Each energy is a single point on 28 k-points, with a search for lower electronic states, extrapolated from a smearing of 0.15 eV. There the program solves a few k-points and interpolates to the rest, and the search's trials take a coarser mesh. The other methods are such single points on r²SCAN's deciding structures, on 28 k-points, scaled to their own volume of Ir: PBEsol (330 eV, lengths × 0.9959) and RPBE (330 eV, lengths × 1.011). Lengths, charges and moments are r²SCAN's. A route is a chain of hops that carries Br on without end, at least partly along the named direction, and its migration barrier is its highest point over that defect's lowest form. A guest and its vacancy or extra atom travel together, within about half the cell's width, so routes on which they part are left out. Each activation energy counts from the lowest state in its own cell, so where the boundary binds the mover it can have a higher one than the crystal and still carry more. An activation energy adds the cost of forming that defect from the lowest state of Br in the same cell, with the host's atoms taken from or given to the perfect crystal.", "known_errors": "In random cases without a gap, a second search, twice as hard and on another potential, changed the easiest direction's value by 0.03 eV on average (2% of the mean value), and by over 0.1 eV in 4 of 32, and the other direction's by 0.02 eV on average (1% of the mean value), and by over 0.1 eV in 3 of 32. In tests, mostly of metals' grain boundaries, a new search in a cell of about twice the area changed the easiest direction's value by 0.15 eV on average (8% of the mean value), and by over 0.1 eV in 7 of 12, and the other direction's by 0.13 eV on average (6% of the mean value), and by over 0.1 eV in 3 of 11. One ordered boundary or interface at 0 K isn't a real one, which is more disordered and has many routes.", "lab_check": "This sort missed its lab check, of activation energies in metals. Differences between guests in one metal were off by 0.41 eV, or 148% of their measured size. Differences between metals' self-diffusion were off by 0.50 eV, or 54% of their measured size. Most guests' measurements are of the triple product, which includes segregation, and were compared with the route's top over the guest in the perfect crystal. The median of three of our higher-energy boundaries stood for a polycrystal. Each was taken in its easiest direction, though a real polycrystal needs the harder ones too.", "clean_boundary": {"method": "r²SCAN", "crystal": "fcc", "sigma": 11, "disorientation_deg": 50.48, "energy_J_m2": 0.605, "excess_volume_A": 0.13, "work_of_separation_J_m2": 5.66, "roomiest_hole_radius_A": 2.08, "roomiest_hole_radius_in_the_bulk_A": 1.92, "repeat_in_coincidence_cells": 1, "found_by": "A search of 2,755 trials on interatomic potentials, ranked by the learned PET-MAD, varied the grains' slide, the boundary's number of atoms and its repeat, at the crystal's composition. r²SCAN relaxed the lowest candidates, and this is the lowest of those that ended soundly, or the simplest that ties with it."}, "in_the_perfect_crystal": [{"defect": "Br on a site", "searched": {"PET-MAD": {"starts": 5, "forms": 1}, "r²SCAN": {"forms": 1}}, "forms": [{"form": "A", "Br": {"neighbours_A": {"Ir": [2.51, 2.55, 2.63, 2.68, 2.72, 2.76, 2.83, 2.87, 2.9, 2.95, 3.01, 3.04]}, "next_atom_beyond_those_A": 3.59, "Voronoi_volume_A3": 15.0, "from_the_nearest_Ir_site_A": 0.31, "Bader_charge_e": 0.0}, "over_the_lowest_form_eV": {"r²SCAN": 0.0}}], "lowest_form_over_the_lowest_state_of_Br_here_eV": {"r²SCAN": 0.0, "PBEsol": 0.0, "RPBE": 0.0}}, {"defect": "Br in place of Ir, with one Ir vacancy", "searched": {"PET-MAD": {"starts": 20, "forms": 6, "paths": 16}, "r²SCAN": {"forms": 2, "paths": 1}}, "forms": [{"form": "A", "Br": {"neighbours_A": {"Ir": [2.47, 2.47, 2.47, 2.48]}, "next_atom_beyond_those_A": 2.92, "Voronoi_volume_A3": 17.8, "from_the_nearest_Ir_site_A": 0.89, "Bader_charge_e": -0.07}, "emptiest_Ir_site_before_it_was_emptied": {"neighbours_A": {"Ir": [2.72, 2.72, 2.72, 2.72, 2.72, 2.72, 2.72, 2.72, 2.72, 2.72, 2.72, 2.72]}, "next_atom_beyond_those_A": 3.84, "Voronoi_volume_A3": 14.2}, "nearest_atom_to_that_site_now_A": 1.83, "Br_to_that_A": 1.83, "over_the_lowest_form_eV": {"r²SCAN": 0.0}}, {"form": "B", "Br": {"neighbours_A": {"Ir": [2.56, 2.56, 2.57, 2.57, 2.77, 2.8, 2.81, 2.83, 3.01, 3.02, 3.04, 3.04]}, "next_atom_beyond_those_A": 3.49, "Voronoi_volume_A3": 15.1, "from_the_nearest_Ir_site_A": 0.36, "Bader_charge_e": -0.02}, "emptiest_Ir_site_before_it_was_emptied": {"neighbours_A": {"Ir": [2.72, 2.72, 2.72, 2.72, 2.72, 2.72, 2.72, 2.72, 2.72, 2.72, 2.72, 2.72]}, "next_atom_beyond_those_A": 3.84, "Voronoi_volume_A3": 14.2}, "nearest_atom_to_that_site_now_A": 2.61, "Br_to_that_A": 4.4, "over_the_lowest_form_eV": {"r²SCAN": 1.47}}], "lowest_form_over_the_lowest_state_of_Br_here_eV": {"r²SCAN": 0.05, "PBEsol": 0.53, "RPBE": 0.19}, "main_hops": [{"hop": 1, "between_forms": ["A", "B"], "atoms_that_move_A": [["Ir", 2.58]], "Ir_at_the_top": {"neighbours_A": {"Ir": [2.46, 2.48, 2.51, 2.54, 2.76, 2.87, 3.03, 3.11], "Br": [2.91]}, "next_atom_beyond_those_A": 3.46, "Voronoi_volume_A3": 17.2, "Bader_charge_e": 0.08}, "top_over_its_two_ends_eV": {"r²SCAN": [3.04, 1.57]}, "top_over_the_lowest_form_eV": {"r²SCAN": 3.04}}], "lowest_route_in_any_direction": {"hops_in_a_repeat": 4, "repeat_A": 2.72, "highest_hop": 1, "migration_barrier_eV": {"r²SCAN": 3.04, "PBEsol": 3.06, "RPBE": 2.79}}}, {"defect": "Br as an interstitial, or on a site beside an interstitial Ir atom", "not_calculated": "The learned potential put this defect's forms, and any routes that it found, over 1 eV above another's."}], "at_the_boundary": [{"defect": "Br on a site", "searched": {"PET-MAD": {"starts": 20, "forms": 4}, "r²SCAN": {"forms": 2}}, "forms": [{"form": "A", "Br": {"height_A": 1.04, "neighbours_A": {"Ir": [2.41, 2.5, 2.63, 2.64, 2.79, 2.8, 3.01, 3.02, 3.02, 3.02, 3.1]}, "next_atom_beyond_those_A": 3.58, "Voronoi_volume_A3": 15.8, "from_the_nearest_Ir_site_A": 0.44, "Bader_charge_e": -0.04}, "over_the_lowest_form_eV": {"r²SCAN": 0.0}}], "lowest_form_over_the_lowest_state_of_Br_here_eV": {"r²SCAN": 0.28, "PBEsol": 0.0, "RPBE": 0.2}}, {"defect": "Br in place of Ir, with one Ir vacancy", "searched": {"PET-MAD": {"starts": 103, "forms": 69, "paths": 376}, "r²SCAN": {"forms": 12, "paths": 12, "further_tops_looked_at": 3}}, "forms": [{"form": "A", "Br": {"height_A": 0.0, "neighbours_A": {"Ir": [2.55, 2.56, 2.56]}, "next_atom_beyond_those_A": 3.0, "Voronoi_volume_A3": 19.4, "from_the_nearest_Ir_site_A": 1.29, "Bader_charge_e": -0.08}, "emptiest_Ir_site_before_it_was_emptied": {"height_A": 1.29, "neighbours_A": {"Ir": [2.58, 2.67, 2.67, 2.67, 2.67, 2.68, 2.72, 2.72, 2.76, 2.76, 2.8]}, "next_atom_beyond_those_A": 3.75, "Voronoi_volume_A3": 14.6}, "nearest_atom_to_that_site_now_A": 1.29, "Br_to_that_A": 1.29, "over_the_lowest_form_eV": {"r²SCAN": 0.0}}, {"form": "B", "Br": {"height_A": 0.44, "neighbours_A": {"Ir": [2.41, 2.47, 2.48, 2.57]}, "next_atom_beyond_those_A": 2.86, "Voronoi_volume_A3": 18.4, "from_the_nearest_Ir_site_A": 0.96, "Bader_charge_e": -0.1}, "emptiest_Ir_site_before_it_was_emptied": {"height_A": 1.29, "neighbours_A": {"Ir": [2.58, 2.67, 2.67, 2.67, 2.67, 2.68, 2.72, 2.72, 2.76, 2.76, 2.8]}, "next_atom_beyond_those_A": 3.75, "Voronoi_volume_A3": 14.6}, "nearest_atom_to_that_site_now_A": 1.8, "Br_to_that_A": 1.8, "over_the_lowest_form_eV": {"r²SCAN": 0.9}}, {"form": "C", "Br": {"height_A": 0.0, "neighbours_A": {"Ir": [2.49, 2.49, 2.53, 2.53]}, "next_atom_beyond_those_A": 3.14, "Voronoi_volume_A3": 19.4, "from_the_nearest_Ir_site_A": 1.33, "Bader_charge_e": -0.12}, "emptiest_Ir_site_before_it_was_emptied": {"height_A": 0.0, "neighbours_A": {"Ir": [2.72, 2.72, 2.74, 2.74, 2.74, 2.74, 2.76, 2.76, 2.76, 2.76, 2.8, 2.8]}, "next_atom_beyond_those_A": 3.9, "Voronoi_volume_A3": 15.0}, "nearest_atom_to_that_site_now_A": 1.39, "Br_to_that_A": 1.39, "over_the_lowest_form_eV": {"r²SCAN": 1.18}}, {"form": "D", "Br": {"height_A": 0.01, "neighbours_A": {"Ir": [2.49, 2.49, 2.7, 2.74, 2.77, 2.83, 2.85, 2.93, 3.09, 3.12, 3.18, 3.2]}, "next_atom_beyond_those_A": 3.53, "Voronoi_volume_A3": 16.2, "from_the_nearest_Ir_site_A": 0.47, "Bader_charge_e": -0.04}, "emptiest_Ir_site_before_it_was_emptied": {"height_A": 1.29, "neighbours_A": {"Ir": [2.58, 2.67, 2.67, 2.67, 2.67, 2.68, 2.72, 2.72, 2.76, 2.76, 2.8]}, "next_atom_beyond_those_A": 3.75, "Voronoi_volume_A3": 14.6}, "nearest_atom_to_that_site_now_A": 2.5, "Br_to_that_A": 4.86, "over_the_lowest_form_eV": {"r²SCAN": 1.96}}, {"form": "E", "Br": {"height_A": 0.83, "neighbours_A": {"Ir": [2.35, 2.42, 2.49, 2.66]}, "next_atom_beyond_those_A": 2.97, "Voronoi_volume_A3": 17.6, "from_the_nearest_Ir_site_A": 0.78, "Bader_charge_e": -0.07}, "emptiest_Ir_site_before_it_was_emptied": {"height_A": 0.0, "neighbours_A": {"Ir": [2.72, 2.72, 2.74, 2.74, 2.74, 2.74, 2.76, 2.76, 2.76, 2.76, 2.8, 2.8]}, "next_atom_beyond_those_A": 3.9, "Voronoi_volume_A3": 15.0}, "nearest_atom_to_that_site_now_A": 1.69, "Br_to_that_A": 1.99, "host_atoms_well_off_their_sites": 1, "over_the_lowest_form_eV": {"r²SCAN": 2.32}}, {"form": "F", "Br": {"height_A": 0.45, "neighbours_A": {"Ir": [2.41, 2.47, 2.48, 2.67, 2.83, 2.86, 3.04]}, "next_atom_beyond_those_A": 3.05, "Voronoi_volume_A3": 16.1, "from_the_nearest_Ir_site_A": 0.45, "Bader_charge_e": -0.06}, "emptiest_Ir_site_before_it_was_emptied": {"height_A": 1.29, "neighbours_A": {"Ir": [2.58, 2.67, 2.67, 2.67, 2.67, 2.68, 2.72, 2.72, 2.76, 2.76, 2.8]}, "next_atom_beyond_those_A": 3.75, "Voronoi_volume_A3": 14.6}, "nearest_atom_to_that_site_now_A": 1.47, "Br_to_that_A": 2.6, "host_atoms_well_off_their_sites": 1, "over_the_lowest_form_eV": {"r²SCAN": 2.61}}], "lowest_form_over_the_lowest_state_of_Br_here_eV": {"r²SCAN": 0.0, "PBEsol": 0.04, "RPBE": 0.0}, "main_hops": [{"hop": 1, "between_forms": ["B", "E"], "atoms_that_move_A": [["Ir", 1.81], ["Br", 1.53]], "Br_at_the_top": {"height_A": 0.86, "neighbours_A": {"Ir": [2.35, 2.42, 2.49, 2.68, 2.94]}, "next_atom_beyond_those_A": 3.14, "Voronoi_volume_A3": 17.5, "Bader_charge_e": -0.07}, "top_over_its_two_ends_eV": {"r²SCAN": [1.44, 0.02]}, "top_over_the_lowest_form_eV": {"r²SCAN": 2.34}}, {"hop": 2, "between_forms": ["B", "F"], "atoms_that_move_A": [["Ir", 1.52], ["Br", 0.88]], "Br_at_the_top": {"height_A": 0.35, "neighbours_A": {"Ir": [2.43, 2.43, 2.49, 2.69, 2.72, 2.81, 2.95, 3.03]}, "next_atom_beyond_those_A": 3.17, "Voronoi_volume_A3": 16.0, "Bader_charge_e": -0.06}, "top_over_its_two_ends_eV": {"r²SCAN": [1.8, 0.09]}, "top_over_the_lowest_form_eV": {"r²SCAN": 2.7}}, {"hop": 3, "between_forms": ["D", "C"], "atoms_that_move_A": [["Ir", 2.7], ["Br", 1.3]], "Br_at_the_top": {"height_A": 0.11, "neighbours_A": {"Ir": [2.52, 2.57, 2.58, 2.71, 2.83, 2.91, 3.03, 3.08, 3.1, 3.17]}, "next_atom_beyond_those_A": 3.27, "Voronoi_volume_A3": 17.2, "Bader_charge_e": -0.07}, "top_over_its_two_ends_eV": {"r²SCAN": [1.57, 2.35]}, "top_over_the_lowest_form_eV": {"r²SCAN": 3.53}}], "lowest_route_along_[1-10]": {"hops_in_a_repeat": 4, "repeat_A": {"[1-10]": 2.72, "[33-2]": 0.0}, "highest_hop": 2, "migration_barrier_eV": {"r²SCAN": 2.7, "PBEsol": 2.7, "RPBE": 2.49}}, "lowest_route_along_[33-2]": {"hops_in_a_repeat": 10, "repeat_A": {"[1-10]": 4.08, "[33-2]": 4.51}, "highest_hop": 3, "migration_barrier_eV": {"r²SCAN": 3.53, "PBEsol": 3.58, "RPBE": 3.22}}}, {"defect": "Br as an interstitial, or on a site beside an interstitial Ir atom", "not_calculated": "The learned potential put this defect's forms, and any routes that it found, over 1 eV above another's."}], "result": {"in the perfect crystal": {"carried_in_r²SCAN_by": "Br in place of Ir, with one Ir vacancy", "activation_energy_eV": {"r²SCAN": 3.1, "PBEsol": 3.6, "RPBE": 2.99}}, "along [1-10]": {"carried_in_r²SCAN_by": "Br in place of Ir, with one Ir vacancy", "activation_energy_eV": {"r²SCAN": 2.7, "PBEsol": 2.75, "RPBE": 2.49}}, "along [33-2]": {"carried_in_r²SCAN_by": "Br in place of Ir, with one Ir vacancy", "activation_energy_eV": {"r²SCAN": 3.53, "PBEsol": 3.63, "RPBE": 3.22}}, "segregation_energy_eV_negative_if_bound": {"r²SCAN": -1.42, "PBEsol": -1.03, "RPBE": -1.21}, "easiest_top_over_the_lowest_state_in_the_perfect_crystal_eV": {"r²SCAN": 1.28, "PBEsol": 1.71, "RPBE": 1.28}, "easiest_direction_less_the_perfect_crystal_eV": {"r²SCAN": -0.39, "PBEsol": -0.85, "RPBE": -0.49}, "agreement": "The methods agree on the sign. In r²SCAN, PBEsol and RPBE the activation energy is lower along the boundary. They span 0.46 eV, or 54% of the largest.", "with_the_segregation_energy_counted": {"about": "That difference plus the segregation energy is the change in the activation energy of the flux of Br, while it's dilute and in equilibrium with the perfect crystal. A strongly bound one soon fills its sites, and then gains less.", "easiest_direction_less_the_perfect_crystal_eV": {"r²SCAN": -1.82, "PBEsol": -1.89, "RPBE": -1.71}, "agreement": "The methods agree on the sign. In r²SCAN, PBEsol and RPBE that flux has a lower activation energy along the boundary. They span 0.18 eV, or 10% of the largest."}, "log10_rates": {"about": "The common logarithm of (kT/h) exp(−E/kT), per second, with that activation energy as E. The prefactor is assumed, and entropies and correlation are left out, so it may be off by a few powers of ten.", "at_100_C": {"easiest direction": {"r²SCAN": -23.6, "PBEsol": -24.3, "RPBE": -20.7, "spread": 3.6}, "perfect crystal": {"r²SCAN": -29.0, "PBEsol": -35.7, "RPBE": -27.5, "spread": 8.2}}, "at_400_C": {"easiest direction": {"r²SCAN": -7.1, "PBEsol": -7.4, "RPBE": -5.5, "spread": 1.9}, "perfect crystal": {"r²SCAN": -10.1, "PBEsol": -13.8, "RPBE": -9.2, "spread": 4.6}}}}, "structures": {"of": "Br in place of Ir, with one Ir vacancy, at the boundary, relaxed in r²SCAN", "cell_A": [[9.5158, -4.5086, 0.0], [0.0, 9.0173, 0.0], [0.0, 0.0, 25.7641]], "boundary_at_z_A": 12.88, "symbols": "Ir Ir Ir Ir Ir Ir Ir Ir Ir Ir Ir Ir Ir Ir Ir Ir Ir Ir Ir Ir Ir Ir Ir Ir Ir Ir Ir Ir Ir Ir Ir Ir Ir Ir Ir Ir Ir Ir Ir Ir Ir Ir Ir Ir Ir Ir Ir Ir Ir Ir Ir Ir Ir Ir Ir Ir Ir Ir Ir Ir Ir Ir Ir Ir Ir Ir Ir Ir Ir Ir Ir Ir Ir Ir Ir Ir Ir Ir Ir Ir Ir Ir Ir Ir Ir Ir Ir Ir Ir Ir Ir Ir Ir Ir Ir Ir Ir Ir Ir Ir Ir Ir Ir Ir Ir Ir Ir Ir Ir Ir Ir Ir Ir Ir Ir Ir Ir Ir Ir Ir Ir Ir Ir Ir Ir Ir Ir Ir Ir Ir Ir Ir Ir Ir Ir Ir Ir Ir Ir Ir Ir Ir Ir Ir Ir Ir Ir Ir Ir Ir Ir Ir Br", "lowest_form_A": [[0.68, 2.23, 0.0], [2.04, 0.2, 1.29], [2.04, 0.2, 24.47], [2.04, 6.74, 0.0], [3.4, 4.71, 1.29], [3.4, 4.71, 24.47], [3.4, 2.23, 0.0], [4.76, 0.2, 1.29], [4.76, 0.2, 24.47], [4.76, 6.74, 0.0], [6.12, 4.71, 1.29], [6.12, 4.71, 24.47], [6.12, 2.23, 0.0], [7.48, 0.2, 1.29], [7.48, 0.2, 24.47], [7.48, 6.74, 0.0], [8.84, 4.71, 1.29], [8.84, 4.71, 24.47], [8.84, 2.23, 0.0], [10.2, 0.2, 1.29], [10.2, 0.2, 24.47], [2.04, 2.67, 2.34], [0.68, 0.62, 3.56], [3.4, 3.07, 4.7], [2.04, 1.03, 5.87], [2.04, 3.49, 7.03], [0.69, 1.44, 8.19], [3.38, 3.89, 9.35], [2.04, 1.84, 10.54], [3.43, 2.18, 12.88], [2.04, 1.84, 15.23], [3.38, 3.89, 16.41], [0.69, 1.45, 17.58], [2.04, 3.49, 18.73], [2.04, 1.03, 19.9], [3.4, 3.07, 21.07], [0.68, 0.62, 22.21], [2.04, 2.67, 23.42], [3.4, 7.18, 2.34], [2.04, 5.13, 3.56], [4.76, 7.58, 4.7], [3.4, 5.53, 5.87], [3.4, 7.99, 7.02], [2.04, 5.95, 8.23], [4.76, 8.4, 9.32], [3.4, 6.36, 10.53], [3.42, 8.82, 11.58], [4.74, 6.76, 12.88], [3.42, 8.82, 14.18], [3.4, 6.36, 15.24], [4.76, 8.4, 16.44], [2.04, 5.95, 17.54], [3.4, 7.99, 18.75], [3.4, 5.53, 19.89], [4.76, 7.58, 21.06], [2.04, 5.13, 22.2], [3.4, 7.18, 23.42], [4.76, 2.67, 2.34], [3.4, 0.62, 3.56], [6.11, 3.07, 4.71], [4.75, 1.03, 5.86], [4.76, 3.49, 7.02], [3.39, 1.45, 8.19], [6.12, 3.89, 9.32], [4.74, 1.86, 10.53], [4.76, 4.31, 11.59], [6.13, 2.26, 12.88], [4.76, 4.31, 14.18], [4.74, 1.86, 15.24], [6.11, 3.89, 16.44], [3.39, 1.44, 17.58], [4.76, 3.49, 18.74], [4.75, 1.03, 19.9], [6.11, 3.07, 21.05], [3.4, 0.62, 22.21], [4.76, 2.67, 23.42], [6.12, 7.18, 2.35], [4.76, 5.13, 3.56], [7.49, 7.58, 4.71], [6.12, 5.54, 5.87], [6.12, 7.99, 7.02], [4.76, 5.94, 8.2], [7.48, 8.4, 9.32], [6.12, 6.35, 10.54], [6.12, 8.82, 11.59], [7.47, 6.77, 12.88], [6.12, 8.82, 14.18], [6.12, 6.35, 15.22], [7.48, 8.4, 16.44], [4.76, 5.94, 17.57], [6.12, 7.99, 18.75], [6.12, 5.53, 19.89], [7.49, 7.58, 21.05], [4.76, 5.13, 22.2], [6.12, 7.18, 23.42], [7.48, 2.67, 2.35], [6.12, 0.62, 3.56], [8.84, 3.07, 4.7], [7.48, 1.02, 5.87], [7.48, 3.48, 7.02], [6.11, 1.43, 8.19], [8.84, 3.89, 9.32], [7.48, 1.84, 10.54], [7.47, 4.31, 11.59], [8.86, 2.25, 12.88], [7.47, 4.31, 14.18], [7.48, 1.84, 15.22], [8.83, 3.9, 16.44], [6.11, 1.43, 17.57], [7.48, 3.48, 18.75], [7.48, 1.02, 19.9], [8.84, 3.07, 21.06], [6.12, 0.62, 22.2], [7.48, 2.67, 23.42], [8.84, 7.18, 2.34], [7.48, 5.13, 3.56], [10.2, 7.58, 4.7], [8.84, 5.54, 5.86], [8.84, 8.0, 7.02], [7.48, 5.94, 8.19], [10.21, 8.4, 9.35], [8.86, 6.37, 10.53], [8.84, 8.82, 11.59], [10.17, 6.69, 12.88], [8.84, 8.82, 14.18], [8.86, 6.37, 15.23], [10.21, 8.4, 16.41], [7.48, 5.94, 17.57], [8.84, 8.0, 18.74], [8.84, 5.54, 19.9], [10.2, 7.58, 21.07], [7.48, 5.13, 22.21], [8.84, 7.18, 23.42], [10.2, 2.67, 2.34], [8.83, 0.62, 3.56], [11.56, 3.07, 4.7], [10.2, 1.02, 5.87], [10.19, 3.48, 7.02], [8.84, 1.44, 8.2], [11.56, 3.89, 9.34], [10.2, 1.85, 10.53], [10.17, 4.31, 11.58], [11.56, 2.37, 12.88], [10.17, 4.31, 14.18], [10.2, 1.85, 15.23], [11.56, 3.89, 16.42], [8.84, 1.44, 17.57], [10.2, 3.48, 18.74], [10.2, 1.02, 19.89], [11.56, 3.07, 21.07], [8.84, 0.62, 22.2], [10.2, 2.67, 23.42], [2.05, 4.33, 12.88]], "top_of_the_easiest_route_A": [[0.68, 2.23, 0.0], [2.04, 0.2, 1.29], [2.04, 0.2, 24.47], [2.04, 6.74, 0.0], [3.4, 4.71, 1.29], [3.4, 4.71, 24.47], [3.4, 2.23, 0.0], [4.76, 0.2, 1.29], [4.76, 0.2, 24.47], [4.76, 6.74, 0.0], [6.12, 4.71, 1.29], [6.12, 4.71, 24.47], [6.12, 2.23, 0.0], [7.48, 0.2, 1.29], [7.48, 0.2, 24.47], [7.48, 6.74, 0.0], [8.84, 4.71, 1.29], [8.84, 4.71, 24.47], [8.84, 2.23, 0.0], [10.2, 0.2, 1.29], [10.2, 0.2, 24.47], [2.04, 2.67, 2.34], [0.67, 0.62, 3.55], [3.39, 3.08, 4.69], [2.03, 1.03, 5.85], [2.03, 3.5, 7.02], [0.65, 1.45, 8.15], [3.38, 3.92, 9.37], [1.99, 1.82, 10.38], [2.05, 4.34, 14.12], [2.04, 1.82, 15.28], [3.43, 3.87, 16.41], [0.68, 1.43, 17.59], [2.05, 3.48, 18.73], [2.05, 1.02, 19.9], [3.41, 3.07, 21.07], [0.69, 0.62, 22.21], [2.04, 2.67, 23.42], [3.4, 7.18, 2.34], [2.03, 5.13, 3.56], [4.75, 7.58, 4.69], [3.39, 5.54, 5.87], [3.39, 7.99, 7.0], [2.01, 5.96, 8.19], [4.75, 8.43, 9.32], [3.37, 6.41, 10.42], [3.39, 8.77, 11.57], [4.76, 6.77, 12.88], [3.43, 8.74, 14.19], [3.41, 6.32, 15.25], [4.78, 8.4, 16.45], [2.05, 5.94, 17.58], [3.41, 7.98, 18.75], [3.41, 5.53, 19.9], [4.77, 7.58, 21.07], [2.04, 5.12, 22.21], [3.4, 7.18, 23.42], [4.76, 2.67, 2.34], [3.4, 0.62, 3.55], [6.1, 3.08, 4.7], [4.75, 1.03, 5.86], [4.75, 3.49, 7.02], [3.39, 1.46, 8.15], [6.1, 3.92, 9.34], [4.79, 1.89, 10.48], [3.72, 4.49, 11.95], [6.19, 2.29, 12.9], [4.83, 4.32, 14.2], [4.78, 1.84, 15.23], [6.15, 3.88, 16.46], [3.41, 1.42, 17.58], [4.76, 3.48, 18.74], [4.77, 1.02, 19.9], [6.12, 3.07, 21.07], [3.4, 0.62, 22.21], [4.76, 2.67, 23.42], [6.12, 7.18, 2.34], [4.75, 5.13, 3.56], [7.48, 7.59, 4.7], [6.11, 5.54, 5.87], [6.11, 8.0, 7.01], [4.76, 5.96, 8.2], [7.46, 8.41, 9.34], [6.11, 6.34, 10.54], [6.08, 8.84, 11.61], [7.46, 6.76, 12.86], [6.12, 8.83, 14.18], [6.14, 6.36, 15.25], [7.49, 8.39, 16.43], [4.77, 5.94, 17.58], [6.13, 7.98, 18.76], [6.13, 5.53, 19.9], [7.49, 7.58, 21.07], [4.76, 5.12, 22.21], [6.12, 7.18, 23.42], [7.47, 2.67, 2.35], [6.12, 0.62, 3.55], [8.82, 3.08, 4.71], [7.46, 1.03, 5.87], [7.46, 3.5, 7.02], [6.11, 1.45, 8.18], [8.83, 3.9, 9.33], [7.45, 1.87, 10.55], [7.46, 4.32, 11.59], [8.86, 2.25, 12.86], [7.48, 4.29, 14.17], [7.49, 1.84, 15.24], [8.86, 3.87, 16.44], [6.14, 1.43, 17.59], [7.5, 3.48, 18.76], [7.48, 1.02, 19.89], [8.84, 3.07, 21.07], [6.12, 0.62, 22.21], [7.48, 2.67, 23.42], [8.84, 7.18, 2.35], [7.47, 5.13, 3.55], [10.19, 7.59, 4.7], [8.83, 5.54, 5.85], [8.82, 8.01, 7.02], [7.48, 5.94, 8.19], [10.2, 8.42, 9.34], [8.82, 6.38, 10.53], [8.84, 8.82, 11.58], [10.09, 6.77, 12.92], [8.85, 8.81, 14.16], [8.85, 6.34, 15.24], [10.22, 8.4, 16.42], [7.49, 5.94, 17.58], [8.85, 7.99, 18.75], [8.85, 5.53, 19.89], [10.2, 7.58, 21.07], [7.48, 5.12, 22.21], [8.84, 7.18, 23.42], [10.19, 2.67, 2.35], [8.83, 0.63, 3.55], [11.55, 3.08, 4.69], [10.19, 1.03, 5.87], [10.18, 3.49, 7.0], [8.81, 1.43, 8.2], [11.53, 3.89, 9.3], [10.17, 1.83, 10.53], [10.2, 4.31, 11.59], [11.55, 2.25, 12.87], [10.23, 4.29, 14.17], [10.21, 1.83, 15.23], [11.57, 3.88, 16.45], [8.85, 1.43, 17.58], [10.21, 3.48, 18.76], [10.21, 1.02, 19.9], [11.56, 3.07, 21.08], [8.84, 0.62, 22.21], [10.2, 2.67, 23.42], [3.04, 2.24, 12.54]]}, "run_times": ["search for forms and paths on the learned potential PET-MAD, 14 runs (107 to 154 atoms): 2 to 781 s each on 8 vCPUs (AMD EPYC, Intel Xeon).", "search for forms and paths on the learned potential PET-MAD, 2 runs (153 to 155 atoms): 2,095 to 7,062 s each on 16 vCPUs (AMD EPYC, Intel Xeon).", "force constants on the learned potential PET-MAD, from which DFT's optimiser starts, 10 runs (153 to 154 atoms): 65 to 216 s each on 8 vCPUs (AMD EPYC, Intel Xeon).", "r²SCAN relaxations of forms, paths and saddles in the DFT code, 11 runs (153 to 154 atoms): 13 to 89 s each on one H100.", "r²SCAN single point, with a search for lower electronic states, in the DFT code, 14 runs (107 to 154 atoms): 46 to 83 s each on one H100.", "PBEsol stresses of the perfect crystal, for its lattice, in the DFT code (1 atoms): 5 s on 16 vCPUs (AMD EPYC).", "PBEsol single point, with a search for lower electronic states, in the DFT code, 4 runs (153 to 154 atoms): 24 to 25 s each on one H100.", "RPBE stresses of the perfect crystal, for its lattice, in the DFT code (1 atoms): 5 s on 16 vCPUs (AMD EPYC).", "RPBE single point, with a search for lower electronic states, in the DFT code, 4 runs (153 to 154 atoms): 25 to 26 s each on one H100.", "r²SCAN single point, with a search for lower electronic states, in the DFT code, 2 runs (108 to 154 atoms): 49 to 67 s each on one H200.", "PBEsol single point, with a search for lower electronic states, in the DFT code (154 atoms): 23 s on one H200.", "RPBE single point, with a search for lower electronic states, in the DFT code (154 atoms): 34 s on one H200.", "r²SCAN relaxations of forms, paths and saddles in the DFT code, 4 runs (107 to 108 atoms): 1,039 to 1,385 s each on 8 vCPUs (AMD EPYC 9755).", "PBEsol single point, with a search for lower electronic states, in the DFT code, 4 runs (107 to 108 atoms): 176 to 228 s each on 8 vCPUs (AMD EPYC, AMD EPYC 9755).", "RPBE single point, with a search for lower electronic states, in the DFT code, 4 runs (107 to 108 atoms): 204 to 258 s each on 8 vCPUs (AMD EPYC, AMD EPYC 9755)."]}